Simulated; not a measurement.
{"formula": "BaS", "space_group": "Fm-3m", "property": "the gap and the moments in a hybrid functional", "method": {"name": "a hybrid functional, starting from the crystal as relaxed in r²SCAN+rVV10", "program": "dft", "settings": {"hybrid": "B3LYP"}, "run_in": "B3LYP", "as_run": ["The DFT code calculated the crystal as relaxed in r²SCAN+rVV10, with no atom moved, in B3LYP, which has 20% exact exchange at every range, with parameters fitted to molecules."], "in_general": "Bands and any moments are made self-consistent in the hybrid from the ground state's magnetic order, with atoms held and without spin–orbit coupling. The less a crystal screens, the more exact exchange it needs. In our tests against 125 nonmagnetic solids' measured gaps, HSE06 was mostly nearer where PBE0 gave under 5 eV, which averaged 0.5 too wide. PBE0 was nearer above. Beyond 6.5 eV both fell short. The DFT code gives the levels and the moments, and our own scripts find the band edges among them."}, "notes": ["The DFT code calculated the crystal as relaxed in r²SCAN+rVV10, with no atom moved, in B3LYP, which has 20% exact exchange at every range, with parameters fitted to molecules."], "structure": {"cell": {"a": 6.392}, "sites": [["Ba", "4a", 0, 0, 0], ["S", "4b", 0.5, 0.5, 0.5]], "relaxed_in": "r²SCAN+rVV10", "starting_structure": "a measured one from the Crystallography Open Database"}, "values": {"band_gap_by_B3LYP_in_eV": 3.58}, "notes_on_the_results": {"notes": ["Band gap (B3LYP): 3.58 eV, indirect, from Γ to X. The least direct gap is 3.70 eV, at X. r²SCAN+rVV10's own gap is 2.50 eV, and its least direct gap is 2.61 eV."]}, "run_times": {"this_calculation": ["B3LYP single point with band energies (2 atoms, 5×5×5 k-mesh, bands at 3 k-points): 9 s on 16 vCPUs (Intel Xeon)."]}}